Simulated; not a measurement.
{"formula": "Cs5P5Se12", "space_group": "P-4", "property": "effective masses", "method": {"name": "r²SCAN+rVV10 without spin–orbit coupling or phonons, as the bare bands' conductivity masses, averaged over each edge's carriers at 300 K", "program": "The DFT code and BoltzTraP2 26.3.1", "known_error": "In our tests against HSE06 with spin–orbit coupling, r²SCAN's mean masses were 8% off for the electrons of 12 semiconductors and 13% off for the holes of nine, which were mostly too light."}, "notes": ["A carrier's mass is the harmonic mean over directions.", "The distance to the next band is the least at one k-point, among the states within 0.1 eV of the edge.", "A density-of-states mass gives the effective density of states at 300 K, and can lie under the conductivity mass where a band isn't parabolic.", "The remaining notes are on the crystal's structure and ground state.", "The gap in r²SCAN+rVV10 is typically 20 to 30% too narrow, by our tests."], "values": {"electron_mass_mₑ": 0.92, "electron_masses_by_direction_mₑ": {"in the ab plane": 1.2, "along c": 0.63}, "electron_density_of_states_mass_mₑ": 0.79, "effective_density_of_conduction_states_at_300_K_per_cm3": 1.8e+19, "conduction_bottom_at": "M", "distance_to_the_next_conduction_band_eV": 0.01, "hole_mass_mₑ": 1.5, "hole_masses_by_direction_mₑ": {"in the ab plane": 1.1, "along c": 5.3}, "hole_density_of_states_mass_mₑ": 1.6, "effective_density_of_valence_states_at_300_K_per_cm3": 5.1e+19, "valence_top_at": "Γ", "distance_to_the_next_valence_band_eV": 0.13}, "structure": {"cell": {"a": 13.877, "c": 7.524}, "sites": [["Cs", "2e", 0, 0, 0.2478], ["Cs", "4h", 0.0334, 0.3239, 0.2541], ["Cs", "4h", 0.3141, 0.3455, 0.7299], ["P", "2g", 0, 0.5, 0.7555], ["P", "4h", 0.1132, 0.7444, 0.7469], ["P", "4h", 0.2016, 0.6066, 0.7328], ["Se", "4h", 0.0352, 0.314, 0.7487], ["Se", "4h", 0.1301, 0.5209, 0.9577], ["Se", "4h", 0.1487, 0.8231, 0.5071], ["Se", "4h", 0.151, 0.816, 0.9925], ["Se", "4h", 0.1629, 0.5335, 0.4888], ["Se", "4h", 0.3508, 0.6292, 0.782]], "relaxed_in": "r²SCAN+rVV10", "starting_structure": "a measured one from the Crystallography Open Database"}, "ground_state": {"method": "r²SCAN+rVV10", "program": "dft", "energy_above_hull_meV_per_atom": 0, "magnetic_order": "none"}, "run_times": {"this_property": ["r²SCAN+rVV10 single point with band energies, 6 runs (44 atoms, 8 k-points): from 47 s (bands at 12 k-points) to 16 min (bands at 320 k-points) on 16 vCPUs (Intel Xeon), summing to 38 min.", "BoltzTraP2, band interpolation and Boltzmann transport (44 atoms, 12 bands, 290 irreducible k-points): 8 s on 4 vCPUs (Intel Xeon).", "Together these used 10 vCPU-hours."]}}